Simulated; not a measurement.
{"material": "amorphous SiO₂/largely crystalline HfO₂ with an oxide layer of 75% Ba and 25% Cs", "family": "dipole layers between amorphous silica and largely crystalline hafnia", "design": {"dopant": "Ba", "codopant": "Cs", "share": 25}, "added_cations_1e14_per_cm2": {"Ba": 5.44, "Cs": 1.81}, "method": "Learned potentials made this structure. NEP89 quenched the two films, and PET-MAD relaxed them, and then, with every mass set to 25 u, melted the middle of the stack at 5000 K, held it at 3200 K for 4.5 ps, cooled it to 1400 K in 9 ps and then to 100 K, and relaxed it. r²SCAN at 500 eV (PAW, Γ point, dipole correction) then relaxed it for up to 12 steps, towards 0.12 eV/Å. Atoms tagged 0 stayed where the potentials put them, and those tagged 2 moved as one body. The undoped stacks' and crystalline oxides' values were calculated beforehand in the DFT code, with the same PAW files. A threshold shift is the vacuum step of a blank, which is the same stack with a layer of HfO₂, less this stack's.", "check_against_measurements": "This method missed its check: for six elements, differences between mean shifts were 0.32 V off, where 0.25 was allowed and predicting no change gives 0.44. That supports a large change's direction, and not its size. The other quantities are unchecked. No measured shift was compared for Ba. No measured shift was compared for Cs.", "limits": "There is no silicon channel, gate metal or fixed charge, and the layer was put at the interface by hand. The potentials have no explicit long-range electrostatics. PET-MAD's energies favour large dipoles more than r²SCAN's do, so it probably exaggerates differences between layers. The slab's free faces can set its gap. The melt's height is fixed by an assumed volume for each oxide, which the added thickness mostly repeats.", "note": "This is one small glass. Its step scatters from glass to glass by 0.6 to 1.2 V, depending on the layer, so only the mean of many is a prediction. A state's shares are as the DFT code divides it among the atoms, and another division would give other shares.", "zero_of_the_shifts": "The blank only adds HfO₂ to HfO₂, which should shift nothing, yet its vacuum step lies 0.26 ± 0.05 V from that of the stack with no layer, for an unknown cause. So the zero of these shifts is unsure by about that much, and those from the blank were mostly more negative than the measured ones.", "threshold_shift_of_all_cells_V": {"mean": -1.542, "standard_error": 0.089, "cells": 127, "mean_from_the_stack_with_no_layer": -1.273}, "r2SCAN": {"vacuum_step_hafnia_less_silica_eV": -0.884, "slab_gap_eV": 4.186, "highest_filled_state_shares": {"O": 0.93, "Si": 0.05, "Hf": 0.0, "Ba": 0.02, "Cs": 0.0}, "lowest_empty_state_shares": {"O": 0.41, "Si": 0.0, "Hf": 0.59, "Ba": 0.01, "Cs": 0.0}, "threshold_shift_V": -0.741, "largest_force_left_eV_per_angstrom": 0.049, "dopants": {"Ba": {"effective_coordination_number": 5.05, "oxygen_bond_angstrom": 2.677, "share_of_its_oxygens_on_Si": 0.65, "share_of_its_oxygens_on_Hf": 0.46}, "Cs": {"effective_coordination_number": 5.89, "oxygen_bond_angstrom": 3.178, "share_of_its_oxygens_on_Si": 0.71, "share_of_its_oxygens_on_Hf": 0.29}}, "Si_O_Si_bridges": 42, "oxygens_on_one_Si": 12, "O_O_bonds": 0}, "structure_from_the_learned_potentials": {"cell_angstrom": [10.5, 10.5, 30.0], "elements": "O Si O O O O O O O O O O O Si Si Si O O Si Si O O O O Si Si O Si Si O Si O Si O O O O Si O Si Si O O O Si O O O O O Si O O O O O O O Si O Si O Si O O Si Si Si Si O O O O Hf O O O Hf O O O Hf O O Hf O O Hf Hf O O Hf O O O O Hf O O O O Hf Hf O Hf O Hf Hf O Hf O O O Hf O O Hf O O Hf O O O Hf Hf O Hf O O O O Hf Hf O O Hf O O O O O Hf O O Ba Cs O O Ba Ba Ba O O Cs O O O Ba Ba", "tags": "100110001110111100110010000011100110110001111101011010011110000111001100121121222111221122211111122121222221211212221121221121112212211221112221111111111111111", "positions_angstrom": [[6.166, 0.195, 16.139], [8.002, 7.991, 6.164], [7.133, 3.147, 7.535], [8.051, 6.483, 9.543], [1.554, 5.965, 10.947], [8.863, 3.274, 5.628], [6.727, 7.056, 5.778], [1.797, 2.548, 8.614], [2.49, 3.847, 12.534], [4.441, 6.416, 12.846], [1.423, 9.409, 11.51], [3.029, 1.208, 6.7], [9.594, 10.285, 12.183], [7.185, 9.33, 16.19], [9.802, 3.229, 12.081], [3.254, 6.939, 13.902], [7.755, 9.486, 5.503], [6.931, 1.698, 5.279], [4.979, 5.392, 11.738], [2.351, 9.829, 12.845], [6.109, 5.636, 7.911], [7.339, 0.576, 7.639], [10.39, 2.944, 10.585], [2.779, 5.827, 8.516], [5.842, 5.8, 6.324], [6.678, 1.872, 8.406], [9.803, 2.257, 8.083], [6.895, 0.259, 6.08], [4.549, 8.87, 9.604], [10.456, 4.648, 12.547], [1.528, 5.098, 12.361], [10.271, 7.116, 8.296], [10.006, 3.238, 6.765], [1.192, 10.384, 13.899], [5.511, 3.988, 12.329], [5.298, 10.439, 6.082], [6.182, 5.979, 10.847], [6.86, 3.503, 13.195], [10.113, 4.796, 7.211], [2.876, 5.554, 6.916], [8.895, 7.682, 8.954], [6.792, 1.991, 9.971], [7.178, 4.535, 14.372], [8.205, 3.387, 12.217], [10.471, 9.818, 10.859], [10.352, 2.094, 13.12], [8.03, 8.326, 7.749], [3.897, 5.112, 10.578], [1.516, 6.285, 6.331], [3.392, 0.545, 12.766], [10.208, 0.509, 13.561], [4.183, 9.732, 8.248], [6.379, 2.065, 13.715], [0.881, 2.665, 6.116], [4.234, 6.1, 6.193], [9.489, 8.709, 10.127], [3.062, 8.522, 13.502], [4.928, 9.857, 10.767], [2.855, 6.26, 10.032], [3.01, 3.944, 6.723], [10.464, 6.344, 6.872], [6.355, 4.455, 5.508], [4.367, 0.51, 7.286], [1.805, 6.223, 13.522], [0.325, 0.511, 9.801], [6.436, 6.441, 9.304], [2.219, 2.569, 7.034], [7.271, 3.165, 5.923], [0.329, 2.059, 9.307], [5.771, 7.886, 9.138], [9.401, 7.14, 5.866], [5.075, 1.674, 8.188], [9.0, 1.878, 19.02], [9.105, 10.11, 24.294], [7.585, 9.98, 20.383], [0.346, 10.184, 20.039], [5.604, 8.647, 22.9], [8.996, 6.143, 20.52], [2.105, 0.87, 22.714], [2.105, 3.395, 22.902], [7.355, 0.904, 24.669], [7.296, 8.448, 18.933], [7.319, 4.832, 20.729], [3.308, 9.86, 17.683], [7.354, 7.528, 23.19], [3.853, 6.155, 24.661], [9.55, 4.447, 19.568], [4.802, 0.679, 17.505], [2.105, 10.112, 24.295], [3.856, 8.963, 24.721], [9.103, 0.864, 22.71], [5.734, 0.612, 20.614], [7.324, 1.965, 21.089], [8.317, 9.666, 17.368], [2.144, 1.804, 19.073], [7.296, 7.348, 21.027], [7.412, 3.408, 19.302], [3.855, 0.904, 24.665], [2.105, 8.645, 22.903], [3.691, 9.997, 20.597], [5.605, 6.121, 22.708], [2.196, 6.09, 20.498], [3.854, 2.28, 23.194], [9.104, 3.39, 22.905], [5.605, 4.864, 24.29], [7.352, 3.714, 24.72], [3.853, 7.531, 23.192], [3.776, 3.281, 19.354], [7.354, 8.962, 24.717], [3.894, 8.531, 19.195], [5.59, 9.856, 18.952], [0.356, 3.711, 24.72], [1.938, 4.43, 19.191], [5.606, 10.113, 24.294], [9.106, 8.642, 22.902], [0.352, 6.152, 24.67], [0.374, 3.04, 18.975], [3.834, 7.325, 21.064], [9.108, 6.114, 22.709], [2.013, 0.644, 20.647], [2.099, 6.119, 22.711], [3.855, 3.714, 24.72], [5.448, 4.425, 19.036], [9.162, 0.704, 20.61], [0.354, 7.525, 23.195], [6.446, 8.142, 17.031], [5.551, 5.862, 20.595], [0.364, 6.863, 21.034], [0.355, 8.961, 24.721], [7.354, 6.155, 24.661], [7.615, 4.05, 17.532], [2.104, 4.863, 24.293], [7.354, 2.277, 23.195], [3.934, 2.042, 21.013], [5.701, 1.874, 19.036], [0.355, 2.276, 23.194], [5.604, 3.397, 22.899], [3.979, 2.46, 17.168], [3.643, 6.554, 15.373], [0.366, 2.08, 21.065], [5.607, 0.871, 22.713], [9.105, 4.862, 24.294], [0.352, 0.902, 24.665], [8.815, 7.198, 18.854], [4.282, 2.014, 10.703], [0.776, 6.045, 16.739], [2.372, 7.286, 18.912], [0.282, 2.674, 17.085], [5.881, 5.726, 16.495], [8.316, 2.448, 15.863], [6.335, 10.205, 12.896], [5.511, 7.226, 19.097], [3.371, 7.79, 10.072], [8.589, 6.881, 12.86], [9.407, 0.369, 14.897], [7.437, 8.829, 14.701], [3.795, 4.778, 20.83], [0.395, 10.442, 17.152], [3.32, 2.529, 14.487]]}, "structure_after_r2SCAN": {"cell_angstrom": [10.5, 10.5, 30.0], "elements": "O Si O O O O O O O O O O O Si Si Si O O Si Si O O O O Si Si O Si Si O Si O Si O O O O Si O Si Si O O O Si O O O O O Si O O O O O O O Si O Si O Si O O Si Si Si Si O O O O Hf O O O Hf O O O Hf O O Hf O O Hf Hf O O Hf O O O O Hf O O O O Hf Hf O Hf O Hf Hf O Hf O O O Hf O O Hf O O Hf O O O Hf Hf O Hf O O O O Hf Hf O O Hf O O O O O Hf O O Ba Cs O O Ba Ba Ba O O Cs O O O Ba Ba", "tags": "100110001110111100110010000011100110110001111101011010011110000111001100121121222111221122211111122121222221211212221121221121112212211221112221111111111111111", "positions_angstrom": [[5.622, -0.02, 15.994], [8.002, 7.991, 6.164], [7.133, 3.147, 7.535], [8.028, 6.502, 9.557], [1.445, 5.965, 10.838], [8.863, 3.274, 5.628], [6.727, 7.056, 5.778], [1.797, 2.548, 8.614], [2.36, 3.875, 12.468], [4.343, 6.456, 12.857], [1.363, 9.352, 11.512], [3.029, 1.208, 6.7], [9.558, 10.348, 12.087], [6.695, 9.15, 16.166], [9.701, 3.216, 12.063], [3.088, 6.92, 13.873], [7.755, 9.486, 5.503], [6.931, 1.698, 5.279], [4.91, 5.441, 11.747], [2.249, 9.814, 12.846], [6.109, 5.636, 7.911], [7.339, 0.576, 7.639], [10.342, 2.885, 10.593], [2.779, 5.827, 8.516], [5.842, 5.8, 6.324], [6.678, 1.872, 8.406], [9.803, 2.257, 8.083], [6.895, 0.259, 6.08], [4.525, 8.863, 9.593], [10.328, 4.666, 12.465], [1.395, 5.116, 12.261], [10.271, 7.116, 8.296], [10.006, 3.238, 6.765], [1.091, 10.431, 13.864], [5.44, 4.035, 12.317], [5.298, 10.439, 6.082], [6.118, 6.033, 10.857], [6.767, 3.461, 13.167], [10.113, 4.796, 7.211], [2.876, 5.554, 6.916], [8.895, 7.682, 8.954], [6.792, 2.0, 9.964], [7.076, 4.425, 14.392], [8.1, 3.355, 12.176], [10.454, 9.823, 10.819], [10.246, 2.123, 13.147], [8.03, 8.326, 7.749], [3.828, 5.15, 10.601], [1.516, 6.285, 6.331], [3.313, 0.501, 12.706], [10.096, 0.525, 13.504], [4.183, 9.732, 8.248], [6.19, 2.02, 13.592], [0.881, 2.665, 6.116], [4.234, 6.1, 6.193], [9.476, 8.716, 10.104], [2.95, 8.533, 13.568], [4.917, 9.851, 10.747], [2.799, 6.284, 10.02], [3.01, 3.944, 6.723], [10.464, 6.344, 6.872], [6.355, 4.455, 5.508], [4.367, 0.51, 7.286], [1.645, 6.289, 13.374], [0.374, 0.485, 9.749], [6.415, 6.451, 9.304], [2.219, 2.569, 7.034], [7.271, 3.165, 5.923], [0.328, 2.046, 9.302], [5.735, 7.883, 9.107], [9.401, 7.14, 5.866], [5.075, 1.674, 8.188], [8.356, 1.647, 18.918], [8.441, 9.864, 24.163], [6.936, 9.75, 20.304], [-0.286, 9.94, 19.914], [4.94, 8.4, 22.77], [8.347, 5.901, 20.394], [1.44, 0.623, 22.583], [1.441, 3.148, 22.772], [6.691, 0.657, 24.539], [6.664, 8.217, 18.878], [6.662, 4.608, 20.625], [2.706, 9.6, 17.523], [6.69, 7.282, 23.06], [3.189, 5.908, 24.531], [8.904, 4.199, 19.507], [4.217, 0.411, 17.366], [1.441, 9.865, 24.165], [3.192, 8.716, 24.591], [8.439, 0.618, 22.58], [5.085, 0.366, 20.498], [6.661, 1.725, 20.962], [7.748, 9.546, 17.372], [1.504, 1.564, 18.943], [6.634, 7.126, 20.889], [6.756, 3.154, 19.23], [3.191, 0.658, 24.535], [1.441, 8.398, 22.772], [3.013, 9.736, 20.446], [4.941, 5.874, 22.578], [1.533, 5.858, 20.36], [3.19, 2.033, 23.064], [8.44, 3.143, 22.775], [4.941, 4.617, 24.16], [6.688, 3.468, 24.59], [3.189, 7.284, 23.062], [3.129, 3.046, 19.245], [6.69, 8.716, 24.587], [3.258, 8.266, 19.052], [4.946, 9.606, 18.85], [-0.308, 3.465, 24.59], [1.286, 4.196, 19.077], [4.942, 9.866, 24.163], [8.442, 8.395, 22.772], [-0.312, 5.906, 24.54], [-0.276, 2.815, 18.889], [3.18, 7.078, 20.918], [8.444, 5.867, 22.579], [1.373, 0.405, 20.529], [1.435, 5.872, 22.581], [3.191, 3.467, 24.59], [4.811, 4.174, 18.925], [8.533, 0.451, 20.478], [-0.31, 7.278, 23.065], [5.891, 7.977, 16.939], [4.892, 5.623, 20.464], [-0.291, 6.644, 20.898], [-0.309, 8.714, 24.591], [6.69, 5.909, 24.531], [7.012, 3.745, 17.455], [1.44, 4.616, 24.163], [6.689, 2.03, 23.065], [3.272, 1.792, 20.886], [5.035, 1.62, 18.918], [-0.309, 2.03, 23.064], [4.94, 3.15, 22.769], [3.39, 2.166, 16.989], [3.359, 6.411, 15.333], [-0.29, 1.828, 20.937], [4.943, 0.624, 22.583], [8.441, 4.615, 24.164], [-0.312, 0.655, 24.535], [8.114, 6.901, 18.702], [4.297, 2.026, 10.71], [0.447, 5.64, 16.441], [1.732, 7.025, 18.753], [-0.329, 2.473, 17.012], [5.563, 5.539, 16.429], [7.813, 2.071, 15.913], [6.115, 10.095, 12.953], [4.875, 6.979, 18.949], [3.327, 7.81, 10.062], [8.476, 6.887, 12.891], [9.198, 0.237, 14.751], [7.146, 8.665, 14.724], [3.137, 4.532, 20.7], [0.024, 10.243, 17.048], [3.236, 2.49, 14.355]]}, "run_times": ["melt and quench of 2 cells with the learned potential PET-MAD, 64 runs (159 atoms): 1,975 to 6,452 s each on 4 vCPUs (AMD EPYC, Intel Xeon).", "r²SCAN relaxation, 127 runs (159 atoms): 155 to 1,009 s each on 16 vCPUs (AMD EPYC, Intel Xeon).", "HSE06 single point, 4 runs (159 atoms): 439 to 896 s each on 16 vCPUs (AMD EPYC, Intel Xeon).", "r²SCAN relaxation (159 atoms): 468 s on 16 vCPUs (AMD EPYC)."]}